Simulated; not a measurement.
{"formula": "Be2SnSiAs4", "space_group": "I-4", "property": "point defect", "of": {"defect": "Li on Be's site", "site": ["Be", "2c", 0, 0.5, 0.25]}, "method": {"name": "HSE06 supercell at one k-point, with the atoms held where r²SCAN left them after a search in PBEsol, and corrected for its size", "program": "VASP 6.6.1, with our DFT code for the band gap and the permittivities, and pydefect 0.10.1 for the correction"}, "notes": ["Charges from +1 to −1 were calculated, in a supercell of 48 atoms whose images lie 10.2 Å apart. There, at one mean-value k-point, away from Γ, VASP relaxed nine defect structures with PBEsol, and then, with r²SCAN, the best at each charge that the defect held. A relaxation stops, often at its first step in the second functional, once it is predicted to gain under 4 meV more in the first or 8 meV in the second, and that gain is counted. One that runs out of steps may have up to 50 meV left. The size correction (after Kumagai and Oba) uses a static permittivity of 12.0 to 12.1 by axis. Of two sites it is on the one that is lowest at a charge of −1, by 0.30 eV in PBEsol. Its other charges were started only there, and on another site its levels may differ.", "Only the nearest neighbours are listed, so longer bonds may be left out.", "A shallow level's depth isn't the hybrid's own, since the model takes its mass and permittivity from the study in r²SCAN.", "The remaining notes are on the crystal's structure and ground state.", "With spin–orbit coupling a gap in r²SCAN is usually too narrow, so it needn't be nearer the real one than the gap without."], "structure": {"cell": {"a": 5.475, "c": 10.974}, "sites": [["Be", "2a", 0, 0, 0], ["Be", "2c", 0, 0.5, 0.25], ["Sn", "2b", 0, 0, 0.5], ["Si", "2d", 0, 0.5, 0.75], ["As", "8g", 0.2164, 0.23, 0.1322]], "relaxed_in": "r²SCAN", "starting_structure": "a calculated one from the Open Quantum Materials Database"}, "values": {"host_band_gap_eV": 1.31, "stable_charges": [0, -1], "transition_levels": [{"charges": "0/-1", "above_valence_band_eV": 0.03, "below_conduction_band_eV": 1.28, "kind": "shallow acceptor"}]}, "ground_state": {"method": "r²SCAN", "program": "our DFT code", "energy_above_hull_meV_per_atom": 14, "magnetic_order": "none"}, "notes_on_the_results": {"notes": ["VASP then ran HSE06 on two of the defect's structures and on the perfect cell, with the atoms held. Those are the states that were stable in r²SCAN or might become so, and the hybrid hasn't tested any other charge. The valence-band top is the perfect cell's highest level, moved by r²SCAN's step from its k-point to the true top, and the gap of 1.3 eV is HSE06's by our DFT code. These values leave out spin–orbit coupling, which narrows the ground state's gap by 0.10 eV.", "As the Fermi level rises through the gap, the defect's charge goes from 0 to −1. (0/−1) is shallow: no deeper state of its hole was found, and a hydrogen-like model with a calculated band mass of 0.33 free-electron masses binds it by roughly 0.031 eV. No positive state was found to be stable in the gap.", "Counting from the valence-band top, the study from r²SCAN's energies, in the same gap, has (0/−1) shallow, about 0.031 eV from the valence-band top by a hydrogen-like model.", "At a charge of −1, it has 4 As at 2.43 Å, where Be had 4 As at 2.29 Å.", "The remaining notes are on the crystal's structure and ground state.", "At its size, the gap in r²SCAN is typically 20 to 40% too narrow, by our tests, and can be under half the real one."], "on_the_method": {"known_error": "Only two deep acceptors' levels were checked, which were 0.06 and 0.13 eV deeper than measured."}}, "run_times": {"this_property": ["Our DFT code, r²SCAN single point (8 atoms, 75 k-points): 7 s on 4 vCPUs (AMD EPYC).", "Our DFT code, HSE06 single point with band energies (8 atoms, 5×5×5 k-mesh, bands at 4 k-points): 92 s on 16 vCPUs (AMD EPYC).", "Our DFT code, r²SCAN single point with band energies (8 atoms, 128 k-points, bands at 4 k-points): 9 s on 4 vCPUs (AMD EPYC).", "Our DFT code, r²SCAN DFPT Γ-point phonons, permittivity and Born charges with their ground state (8 atoms, 128 k-points, 432-point k-mesh for the density and further k-points of its own for the field's response): 82 s on 16 vCPUs (AMD EPYC).", "pydefect, finite-size charge corrections, 10 runs: 2 s each on 4 vCPUs, summing to 20 s.", "Its runs, timed or not, include those on the perfect crystal, and the semilocal search for the defect's structures."]}}